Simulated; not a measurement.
{"formula": "CsNiFeF6", "space_group": "Imma", "property": "magnetic ground state among collinear orders", "method": {"name": "r²SCAN+U (U = 2.4 eV on Ni and 2.5 eV on Fe)", "program": "dft", "known_error": "On oxides and halides with a U in our tests, it told rightly whether a magnet has a net moment or is an antiferromagnet in 158 of 184, missed measured ordered moments by 0.3 μB on average, and gave an order to 10 of 11 that really have none. Its competing phases and elements may have used any of our builds. Put on one zero, their energies agreed within 0.13 meV per atom in nine of ten, but about one magnetic run in fifty ended in another state."}, "notes": ["The moments are spins alone, and a site's is that within a sphere whose radius is about 0.4 of its atom's shortest bond.", "A label such as F1 counts that element's sites, in the structure's order.", "In our tests on five chlorides and bromides, the gap in r²SCAN with a U was up to 1.5 eV too narrow. We have tested no fluoride, whose gap may be several eV too narrow."], "caution": "Some of these results are doubtful; see the notes after them.", "values": {"magnetic_order": "ferrimagnetic", "kind_of_order_is_decided_in_this_method": true, "net_moment_μB_per_formula_unit": 3.0, "magnetisation_T": 0.25, "site_moments_μB": {"Ni": -1.73, "Fe": 4.07, "F1": -0.06, "F2": 0.14, "F3": 0.07}, "list_of_orders": [{"order": "the ground state's order (spins opposed in none of the Ni–Ni pairs at 3.64 Å, all of the Fe–Ni pairs at 3.67 Å, none of the Fe–Fe pairs at 3.70 Å and none at 6.34 Å)", "energy_meV_per_magnetic_atom": -42}, {"order": "spins opposed in half of the Ni–Ni pairs at 3.64 Å, 3/4 of the Fe–Ni pairs at 3.67 Å, half of the Fe–Fe pairs at 3.70 Å and half at 6.34 Å", "energy_meV_per_magnetic_atom": -41}, {"order": "spins opposed in all of the Ni–Ni pairs at 3.64 Å, half of the Fe–Ni pairs at 3.67 Å, all of the Fe–Fe pairs at 3.70 Å and all at 6.34 Å", "energy_meV_per_magnetic_atom": -41}, {"order": "parallel spins", "energy_meV_per_magnetic_atom": 0}]}, "structure": {"cell": {"a": 7.283, "b": 7.394, "c": 10.372}, "sites": [["Cs", "4e", 0, 0.25, 0.6159], ["Ni", "4c", 0.25, 0.25, 0.25], ["Fe", "4a", 0, 0, 0], ["F", "4e", 0, 0.25, 0.3226], ["F", "4e", 0, 0.25, 0.9332], ["F", "16j", 0.1892, 0.0539, 0.1226]], "relaxed_in": "r²SCAN+U (U = 2.4 eV on Ni and 2.5 eV on Fe)", "starting_structure": "a calculated one from the Materials Project"}, "ground_state": {"method": "r²SCAN+U", "program": "dft", "energy_above_hull_meV_per_atom": 0}, "notes_on_the_results": {"notes": ["By their coarse meshes of k-points, the list's energies can be several meV off.", "Spins are parallel out to 3.64 Å, and opposed in all of the Fe–Ni pairs at 3.67 Å and in none of the Fe–Fe pairs at 3.70 Å.", "This is the lowest state found from 12 collinear starts. The list's distances and energies, per Ni or Fe atom, are from rougher runs with fewer k-points, on the structure relaxed from parallel spins. With the two compared states relaxed and with the full k-points, this state lies 43 meV per Ni or Fe atom below parallel spins. The list leaves out further states, from −41 up.", "By our own fit to the orders' energies, the couplings compete. So a non-collinear order, which this search leaves out, is likely to be lower."]}}